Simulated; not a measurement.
{"formula": "C4H6ClN3O5", "space_group": "Pca2_1", "property": "Bader charges", "method": {"name": "r²SCAN+rVV10, with Bader's analysis of the density", "program": "our DFT code", "known_error": "In our tests on over 100 crystals, our DFT code's and VASP's mean charges of an element differed by 0.01 e in the median, and by about 0.3 e at most, in perchlorates, where our DFT code's match a calculation with all the electrons."}, "notes": ["Sites are numbered by element in the order of the structure's list, and are given only where an element's atoms differ by 0.05 e or more.", "A Bader charge is not an oxidation state: in a salt it's usually smaller, and in an alloy it also counts how the atoms share the space.", "Our own script averages the atoms' charges, and gives any maximum of the density on a bond between two like atoms of a non-metal or metalloid to those atoms.", "The remaining notes are on the crystal's structure and ground state.", "In a crystal of molecules, the gap in r²SCAN+rVV10 was typically 35 to 45% narrower than by G₀W₀ in our tests."], "structure": {"cell": {"a": 17.145, "b": 4.91, "c": 8.747}, "sites": [["C", "4a", 0.1338, 0.0702, 0], ["C", "4a", 0.2014, 0.1802, 0.0519], ["C", "4a", 0.2001, 0.7665, 0.8311], ["C", "4a", 0.2275, 0.0783, 0.4929], ["H", "4a", 0.0771, 0.1353, 0.0405], ["H", "4a", 0.0813, 0.797, 0.8537], ["H", "4a", 0.1086, 0.086, 0.4943], ["H", "4a", 0.155, 0.3258, 0.6109], ["H", "4a", 0.1819, 0.7982, 0.3378], ["H", "4a", 0.2017, 0.3411, 0.1355], ["O", "4a", 0.022, 0.3023, 0.3254], ["O", "4a", 0.0305, 0.2776, 0.7422], ["O", "4a", 0.0487, 0.7075, 0.4645], ["O", "4a", 0.1053, 0.6385, 0.2214], ["O", "4a", 0.2012, 0.5909, 0.732], ["N", "4a", 0.1335, 0.8702, 0.8934], ["N", "4a", 0.1586, 0.1692, 0.535], ["N", "4a", 0.2316, 0.8757, 0.3872], ["Cl", "4a", 0.0354, 0.5943, 0.3135]], "relaxed_in": "r²SCAN+rVV10", "starting_structure": "a measured one from the Crystallography Open Database"}, "values": {"mean_charges_e": {"C": 0.93, "H": 0.41, "O": -1.09, "N": -1.33, "Cl": 3.31}, "charges_of_unlike_sites_e": {"C1": 0.47, "C2": 0.06, "C3": 2.02, "C4": 1.15, "H1": 0.17, "H2": 0.53, "H3": 0.51, "H4": 0.54, "H5": 0.53, "H6": 0.16, "O1": -1.04, "O2": -1.06, "O3": -1.04, "O4": -1.05, "O5": -1.26}, "mean_basin_volumes_Å3": {"C": 7.8, "H": 3.4, "O": 16.8, "N": 14.4, "Cl": 5.4}}, "ground_state": {"method": "r²SCAN+rVV10", "program": "our DFT code", "energy_above_hull_meV_per_atom": 527, "magnetic_order": "none"}, "run_times": {"this_property": ["Our DFT code, r²SCAN+rVV10 single point with Bader charges (76 atoms, 64 k-points): 76 s on 16 vCPUs (Intel Xeon)."]}}